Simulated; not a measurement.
{"formula": "Sc2FePt9", "space_group": "P4/mmm", "property": "orbital make-up of the electronic states", "method": {"name": "r²SCAN, with Löwdin's projections of the states", "program": "our DFT code", "known_error": "In our tests on 61 crystals, our DFT code and VASP agreed within 0.05 eV on a centre and 1 point on a share nine times in ten, but another choice of orbitals often changes a share by 10 to 60% of itself, and typically moves a centre by 0.1 eV, or by 0.3 for an early metal's d and 0.7 for a metal's p."}, "notes": ["Our DFT code projects the states on free atoms' orbitals, made orthogonal by Löwdin's method, and our own script averages over energy, so counts and shares are approximate.", "A shell's centre is the mean energy of the middle 80% of its filled states, over all its element's atoms, and its marks are the means around their 10% and 90% points. Its count includes its share of the bonds, so a formally empty shell has one too.", "Energies are from the Fermi level, and states are counted down to −12 eV, or −17 for Sc 3d. A shell may have gaps between its marks, so its centre is a mean and needn't be a level. Weight in a distant band can pull a mark far out, and the centre too.", "Densities of states are of both spins, and are converged to about 5%, except beside narrow peaks and in dips. Those at the Fermi level are averaged over about 0.1 eV, so beside a steep edge they take in its tail.", "The rest of the states lies in shells that aren't named, such as most elements' outer s, or in no orbital, as between the atoms. Most metals' empty p shells aren't projected on, so their neighbours' counts and shares take in part of that weight.", "The d shell of Sc is wide enough to take in part of the neighbours' states, so its weight in the filled states and at the Fermi level can be too high.", "These states are calculated without spin–orbit coupling, which would split Pt 5d.", "The remaining notes are on the crystal's structure and ground state.", "r²SCAN puts the magnetic metals Cr, Fe and Co too low in energy beside many of their compounds, so one that has been made can seem unstable, most of all where that element is among its competing phases.", "r²SCAN can give a metal moments that are too large, or that the real one lacks, and can choose the wrong order."], "values": {"filled_shells": {"Sc 3d": {"electrons_per_atom": 1.8, "centre_eV": -3.16, "lower_mark_eV": -5.9, "upper_mark_eV": -0.7}, "Fe 3d": {"electrons_per_atom": 6.3, "centre_eV": -4.24, "lower_mark_eV": -6.2, "upper_mark_eV": -1.4}, "Pt 5d": {"electrons_per_atom": 9.0, "centre_eV": -3.48, "lower_mark_eV": -5.8, "upper_mark_eV": -1.2}}, "states_at_the_fermi_level_per_eV_per_atom": 0.62, "mean_states_per_eV_per_atom_in_ranges_from_the_fermi_level": {"−1.5 to 0 eV": 0.79, "−0.3 to 0 eV": 0.71, "0 to 0.3 eV": 0.53, "0 to 1.5 eV": 0.45}, "shares_at_the_fermi_level_percent": {"Pt 5d": 81, "Sc 3d": 4, "Fe 3d": 3, "the rest": 12}, "states_at_the_fermi_level_per_eV_per_atom_of_its_element": {"Sc 3d": 0.16, "Fe 3d": 0.24, "Pt 5d": 0.67}}, "structure": {"cell": {"a": 3.952, "c": 11.832}, "sites": [["Sc", "2g", 0, 0, 0.3311], ["Fe", "1a", 0, 0, 0], ["Pt", "1c", 0.5, 0.5, 0], ["Pt", "2e", 0, 0.5, 0.5], ["Pt", "2h", 0.5, 0.5, 0.3304], ["Pt", "4i", 0, 0.5, 0.1601]], "relaxed_in": "r²SCAN", "starting_structure": "a calculated one from the Alexandria database"}, "ground_state": {"method": "r²SCAN", "program": "our DFT code", "energy_above_hull_meV_per_atom": 4, "magnetic_order": "ferromagnetic"}, "notes_on_the_results": {"notes": ["Within 1.5 eV of the Fermi level the density of states, per eV and atom and averaged over about 0.1 eV, is highest (1.05) at the lower end of that range. Within 1.5 eV of the Fermi level it is lowest (0.16) at the upper end of that range."]}, "run_times": {"this_property": ["Our DFT code, r²SCAN single point with density of states (12 atoms, 243 k-points, 1,734-point k-mesh for the density of states, spin-polarised): 47 s on 16 vCPUs (AMD EPYC)."]}}